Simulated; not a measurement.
{"formula": "La2YZn2Ga2", "space_group": "R-3m", "property": "relaxed structure and formation energy", "method": {"name": "r²SCAN", "program": "dft", "known_error": "On alloys and other crystals with few anions or none in our tests, it missed measured formation enthalpies by 0.05 eV per atom and volumes by 1.5% on average. Its competing phases and elements may have used any of our builds. Put on one zero, their energies agreed within 0.13 meV per atom in nine of ten, but about one magnetic run in fifty ended in another state."}, "notes": ["A learned potential took the relaxation's first steps, and DFT finished it. No distortion of lower symmetry was looked for, except any that an order of spins or orbitals brings, so the crystal may be unstable against one.", "The hull is built from a list of measured and predicted phases of these elements, in the same method. Most of those were relaxed by a learned potential and then loosely by DFT, which in a few left the potential's cell as it was.", "In our tests the cohesive energies of 22 transition metals missed by 0.4 eV per atom on average, and a compound carries its elements' errors in proportion.", "The states at the Fermi level are averaged over about 0.1 eV.", "Our list of phases has no other structure of this formula, so none was compared."], "structure": {"cell": {"a": 4.39, "c": 28.409}, "sites": [["La", "6c", 0, 0, 0.1346], ["Y", "3a", 0, 0, 0], ["Zn", "6c", 0, 0, 0.3984], ["Ga", "6c", 0, 0, 0.267]], "relaxed_in": "r²SCAN", "before_relaxation": {"source": "a calculated one from the Alexandria database", "space_group": "R-3m", "cell": {"a": 4.473, "c": 28.388}, "sites": [["La", "6c", 0, 0, 0.1296], ["Y", "3a", 0, 0, 0], ["Zn", "6c", 0, 0, 0.3935], ["Ga", "6c", 0, 0, 0.2688]]}}, "values": {"formation_energy_eV_per_atom": -0.497, "energy_above_hull_meV_per_atom": 92, "cohesive_energy_eV_per_atom": 3.44, "band_gap_eV": 0.0, "states_at_fermi_level_per_eV_per_atom": 0.71, "unenhanced_sommerfeld_coefficient_mJ_per_K2_per_mol_of_atoms": 1.67, "density_g_per_cm3": 6.69, "volume_Å3_per_atom": 22.58, "magnetic_order": "none", "dimensions_of_bonding": 3, "is_polar": false, "nearest_neighbours_Å": {"Zn–Ga": 2.53, "La–La": 3.12, "Y–Zn": 3.14}, "neighbours": {"La": "3 La at 3.12 Å, 3 Ga at 3.19 Å, 3 Zn at 3.21 Å and 1 Y at 3.82 Å [1 more Ga at 3.76 Å]", "Y": "6 Zn at 3.14 Å, 6 Ga at 3.16 Å and 2 La at 3.82 Å", "Zn": "3 Ga at 2.53 Å, 3 Y at 3.14 Å and 3 La at 3.21 Å", "Ga": "3 Zn at 2.53 Å, 3 Y at 3.16 Å and 3 La at 3.19 Å"}, "lowest_mixture_of_other_formulas": [{"formula": "LaGa", "space_group": "Cmcm", "share_of_atoms": 0.571, "formation_energy_eV_per_atom": -0.69, "structure_is_from": "the Materials Project"}, {"formula": "YZn2", "space_group": "Imma", "share_of_atoms": 0.429, "formation_energy_eV_per_atom": -0.453, "structure_is_by_analogy": true}], "energy_above_that_mixture_meV_per_atom": 92}, "notes_on_the_results": {"notes": ["The formation energy is relative to double hcp La, hcp Y (ferromagnetic in r²SCAN, unlike the real metal; the moments lower that metal by about 40 meV per Y atom), hcp Zn and α-Ga.", "No lower state came from starting with parallel or opposed spins."]}, "run_times": {"relaxation_and_ground_state": ["The learned potential PET-MAD, first guess at the structure, which DFT may not use (7 atoms): 14 s on 4 vCPUs (AMD EPYC).", "r²SCAN single point, 9 runs: from 10 s (7 atoms, 256 k-points, light settings) to 41 s (14 atoms, 128 k-points, spin-polarised, light settings) on 4 vCPUs (Intel Xeon), summing to 3.5 min.", "r²SCAN single point, 2 runs (14 atoms, 128 k-points, spin-polarised, light settings): 9 to 10 s each on 16 vCPUs (AMD EPYC).", "r²SCAN relaxation (7 atoms, 338 k-points, 8 steps): 10 s on 16 vCPUs (AMD EPYC).", "r²SCAN single point with band energies (7 atoms, 338 k-points, bands at 156 k-points): 30 s on 4 vCPUs (Intel Xeon).", "Together these used 25 vCPU-minutes."]}}